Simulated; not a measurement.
{"fragment": "HBr", "formula": "HBr", "face": "C54-TiSi₂(111)", "about": "Part of a network of reactions for the thermal atomic layer deposition of TiSi2 on itself. The slab was cut from the crystal at rev-vdW-DF2's lattice (a = 4.805, b = 8.267, c = 8.541 Å), and is 6.9 Å thick, with its lowest 42% of atoms held and Si outermost. In rev-vdW-DF2 it had the lowest surface energy of 26 endings of 9 low-index faces that aren't polar, each in its smallest cell, at chemical potentials midway between those of the film's equilibria with its two neighbouring solids. In rev-vdW-DF2's tests of this slab with Cl, CO and an adatom, a finer k-mesh than the energies' moved an energy of adsorption by up to 0.01 eV (1.1%), a wider cell (where the site was the same) by 0.006 eV (0.5%), and more held layers by 0.04 eV (3.5%), where the percentages are of those energies' mean size. The film is taken to be this form of the crystal, though it may grow in another, or be amorphous.", "method": "Plane-wave PAW DFT. rev-vdW-DF2 made the structures and vibrations, from starts that learned potentials proposed, and r²SCAN+rVV10, optB88-vdW and RPBE are single points on those structures. optB88-vdW is close kin to rev-vdW-DF2, so their agreement shows little, and RPBE has no dispersion, so it binds large fragments too weakly. A star marks what is adsorbed. Each fragment is alone in its cell on a clean face, where a film that grows is crowded and rough. Energies are electronic, with no zero-point energy unless they say so. The slab is Ti24Si48, with its lowest 30 atoms held, in a cell of 1.36 nm² by 22.5 Å, with a dipole correction. Its k-mesh is 2×2 shifted for structures and 3×3 for energies, which are extrapolated from a Gaussian smearing of 0.2 eV. Each energy had a search for lower electronic states. rev-vdW-DF2's also tested for a magnet, and the other methods have spin only where it found one. Free molecules and solids were relaxed in rev-vdW-DF2 too, in cells and meshes of their own, and each method has one cutoff for them and the slab. Atoms count as bonded within 1.22 times the sum of their covalent radii plus 0.1 Å, and hollows of different stacking aren't told apart. Wavenumbers are with the slab held still, so by the reduced mass the stretch of a bond to one of its atoms is too low, by up to about half where that atom is much the lighter.", "search": "The learned potential PET-MAD relaxed 32 starts, which were made by docking it at random sites. It then tried 16 changes to the lowest. Another learned potential relaxed 48 more starts. DFT relaxed 5 of the proposed structures.", "known_errors": ["Against 9 binding energies of H, O and small molecules on Ru, Rh and Ir, derived from measurements, the mean absolute error was 0.33 eV (29% of the mean size) in rev-vdW-DF2, 0.49 (43%) in r²SCAN+rVV10, 0.33 (29%) in optB88-vdW and 0.29 (25%) in RPBE. In rev-vdW-DF2, all of them were too strong. RPBE's error is mostly that of NH₃ and two alkanes, which it binds too weakly or not at all. In rev-vdW-DF2, 7 differences between them of over 0.2 eV (0.61 on average) were 25% off, and 100% had the right sign. So rev-vdW-DF2 missed our pass mark (0.2 eV and 25%, with differences under 50% off and 85% right in sign). Trends between faces are barely tested. No measured case had a halogen, a precursor or a large ligand, or was on Mo or a compound.", "A random 75 early fragments were searched again, about three times as hard and from another seed. In rev-vdW-DF2 that found a state over 0.1 eV lower (3% of a mean formation energy) in 6 of them, by at most 0.8 eV. The larger ones among them had had about 50 to 65 starts on PET-MAD, where later ones have 112."], "first_starts_that_became_something_else_on_PET-MAD": {"Br* + H*": 9}, "adsorption_energy_eV": {"reaction": "HBr(g) → HBr*", "rev-vdW-DF2": -0.26, "r²SCAN+rVV10": -0.26, "optB88-vdW": -0.29, "RPBE": 0.04, "range": "0.33 eV, 155% of their mean size (0.03 eV without RPBE)", "signs": "differ, but only by RPBE's"}, "desorption": {"about": "Whole, by detailed balance with an ideal gas, assuming that every collision sticks with no barrier, on 15 sites a nm². It may react sooner. The adsorbate's atoms vibrate harmonically on a rigid slab, with imaginary modes and those under 50 cm⁻¹ raised to that, which understates the entropy of what is loosely bound.", "°C": [200, 300, 400], "rev-vdW-DF2_zero_point_change_on_adsorbing_eV": 0.02, "free_energy_of_adsorption_at_10_Pa_eV": {"rev-vdW-DF2": [0.75, 0.95, 1.15], "r²SCAN+rVV10": [0.75, 0.95, 1.15], "optB88-vdW": [0.71, 0.91, 1.12]}, "log10_rate_constant_per_s": {"rev-vdW-DF2": [11.9, 12.3, 12.5], "r²SCAN+rVV10": [11.9, 12.3, 12.5], "optB88-vdW": [11.5, 12.0, 12.2], "range": [0.4, 0.3, 0.3]}, "unbound_at_this_structure_or_too_weakly_bound_for_a_rate_in": ["RPBE"]}, "in_rev-vdW-DF2": {"bonded": "no bond to the slab", "bonds_to_the_slab_Å": "none, and the nearest contact is 2.50 Å", "own_bonds_Å": {"Br1–H2": 1.47}, "bader_charge_e": -0.09, "bader_charges_e": {"Br1": -0.2, "H2": 0.11}, "work_function_eV": {"clean": 4.68, "with_it": 4.91}, "largest_move_of_a_slab_atom_Å": 0.04, "wavenumbers_cm-1": "12 23 42 262 293 2121", "structure_Å": "Br1 0.00 0.00 2.86; H2 0.40 -0.75 1.67"}, "run_times": ["a search for a fragment's poses with the learned potential PET-MAD (74 atoms): 163 s on 16 vCPUs (AMD EPYC).", "relaxations with a learned potential, and not DFT (74 atoms): 4 s on one shared H100.", "rev-vdW-DF2 relaxation of a slab, 6 runs (72 to 74 atoms): 25 to 127 s each on 16 vCPUs (AMD EPYC).", "rev-vdW-DF2 single point on a slab, with a search for lower electronic states, 3 runs (72 to 74 atoms): 15 to 250 s each on 16 vCPUs (AMD EPYC).", "r²SCAN+rVV10 single point on a slab, with a search for lower electronic states, 2 runs (72 to 74 atoms): 68 to 137 s each on 16 vCPUs (AMD EPYC).", "optB88-vdW single point on a slab, with a search for lower electronic states, 2 runs (72 to 74 atoms): 23 to 62 s each on 16 vCPUs (AMD EPYC).", "RPBE single point on a slab, with a search for lower electronic states, 2 runs (72 to 74 atoms): 26 to 31 s each on 16 vCPUs (AMD EPYC).", "rev-vdW-DF2 force constants of an adsorbate by finite differences in the DFT code (74 atoms): 162 s on 16 vCPUs (AMD EPYC)."]}